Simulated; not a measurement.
{"property": "how strain changes a point defect's energies", "host": "α-quartz", "formula": "SiO2", "defect": "Ga on a site of Si paired with an interstitial Li", "symbol": "Ga_Si–Li_i", "method": "Plane-wave PAW DFT, in a supercell of 144 sites with one k-point away from Γ, Gaussian smearing of 0.01 eV and no symmetry, at 0 K and without vibrations, dispersion or spin–orbit coupling. Each charge starts from its own lowest site, structure and spin, which a search of many sites, rebonded shapes and random moves had found in r²SCAN and HSE06, without strain and with an older build. HSE06 relaxed the atoms to 0.005 eV/Å without strain, and to 0.01 at each strain of the series. DD-r²SCAN, r²SCAN and HSEsol each moved the atoms again, without strain. Each method has its own lattice and elastic constants, and its cutoff's middle is 510 eV in HSE06, 570 eV in DD-r²SCAN, 570 eV in r²SCAN and 570 eV in HSEsol. DD-r²SCAN is a dielectric-dependent global hybrid on r²SCAN, whose 41.7% of exact exchange is the inverse of r²SCAN's optical permittivity. G₀W₀ gives only the slope of the host's gap, on r²SCAN's orbitals and lattice and among 4×4×2 k-points, and warned that its gap or screening isn't converged. Each relaxed cell was searched for lower electronic states, with an open shell's net spin held. A strained one starts from the unstrained structure and magnetic order, so another form may come lower under strain. Dipoles come from the stress less the perfect supercell's, averaged over the defect's own symmetry. Charged formation energies have Kumagai and Oba's correction, with r²SCAN's static permittivity and its slope in the strain. Their dipoles take the band edge's own slope, in place of the program's estimated offset.", "known_error": "Against measurements, and as a share of their mean size, HSE06 missed the volumes of 12 dopants in Si, Ge, GaAs and diamond by 20% on average, the pressure shifts of 16 levels in Si, Ge, GaAs and InP by 19%, and the traceless dipoles of 6 defects in Si and diamond by 26%, with every clear sign right. Most of those levels' shifts are largely the band's own. No other host was checked, and so no oxide or nitride.", "definitions": "Strain and stress are positive in tension. The conventional cell's a lies along x and its b in the plane of x and y, and tensors are listed as xx, yy, zz, yz, xz and xy. The elastic dipole is minus the formation energy's slope in the strain, with the atoms' chemical potentials fixed. The relaxation volume is that energy's slope in the pressure, where 1 Å³ is 6.24 meV/GPa. It's the crystal's change of volume at a fixed number of sites. An atom's listed neighbours are only its nearest, and may leave out bonds that are over about a tenth longer. A charged defect's values depend on where its electrons go, and have the Fermi level tied to the valence band's top unless they name the conduction band. Where a strain splits either edge, dipoles and slopes take its mean, while the series takes the highest valence state and the lowest conduction one. Under biaxial strain the crystal is a film on the named plane with a free face, and under uniaxial stress a bar along the named direction with free sides, both by linear elasticity. Slopes are for the printed orientation under each equivalent plane or direction. The series takes at each sign the one that lowers the energy most, as if the defect could turn. Each charge is oriented and turned by itself, so the difference of two charges' printed slopes needn't be a level's. The values hold only for the printed form and its copies under the host's symmetry. Any form on an unlike site or along an unlike bond wasn't strained, though it can lie close in energy and have slopes of the other sign.", "notes": ["In this host relaxation volumes, and the slopes that follow from them, can depend on the supercell's size. In r²SCAN a larger supercell changed 5 of 14 tested states' relaxation volumes in this host by 12 to 26%.", "A charged state's volume from the pressure series' energies is rough in this host. A level that involves a strongly relaxed state can depend on the cell. ", "By the search it can also take the charge -2, at which it wasn't strained.", "All the methods share a supercell and k-point that needn't have the host's symmetry. Where an unpaired electron has nearly equal orbitals to choose from, that can pick one or turn the dipole.", "r²SCAN has no value for the charge +1, since its spin was shared out differently."], "host_crystal": {"space_group": "P3_221", "a_b_c_Å": {"HSE06": [4.982, 4.982, 5.467], "DD-r²SCAN": [4.904, 4.904, 5.392], "r²SCAN": [4.919, 4.919, 5.416], "HSEsol": [4.932, 4.932, 5.418]}, "volume_per_atom_Å3": {"HSE06": 13.06, "DD-r²SCAN": 12.48, "r²SCAN": 12.61, "HSEsol": 12.68}, "bulk_modulus_GPa": {"HSE06": 32, "DD-r²SCAN": 36, "r²SCAN": 38, "HSEsol": 31}, "elastic_constants_in_HSE06_GPa": {"C11": 87, "C12": -3, "C13": 7, "C14": 20, "C24": -20, "C33": 94, "C44": 55, "C56": 20, "C66": 45}, "band_gap_eV": {"HSE06": 7.7, "DD-r²SCAN": 10.63, "r²SCAN": 6.61, "HSEsol": 7.73}, "gap_under_pressure_meV_per_GPa": {"HSE06": 105.0, "DD-r²SCAN": 129.0, "r²SCAN": 93.1, "HSEsol": 104.0, "G₀W₀": 77.2}, "dipole_to_add_per_unit_charge_for_the_conduction_band_in_HSE06_eV": [3.5, 3.5, 3.0, 0.0, 0.0, 0.0]}, "states": [{"charge": 1, "net_spin_μB": 1, "structure_in_HSE06": {"point_group_within_0.04_Å": "1", "in_words": "One Li lies between the sites, with 4 O at 1.93 to 2.02 Å, 1 Si at 2.61 Å and 1 Ga at 2.64 Å. One Ga has 4 O at 1.75 to 1.94 Å, and lies 0.21 Å from a site of Si, which in the perfect crystal has 4 neighbours at a mean 1.61 Å. The host's other largest moves are O by 0.39 Å and O by 0.34 Å. The largest moments, in μB, are 0.78 on O.", "nearest_atoms_Å": ["Ga 0.56 1.19 -0.03", "Li -0.61 -1.17 0.09", "O 0.15 2.74 -0.72", "O 0.72 -0.31 -1.03", "O -0.54 0.42 1.19", "O 2.29 1.48 0.80", "O -0.53 -3.03 0.74", "O -2.31 -1.97 -0.66", "Si -1.96 -3.41 0.04"]}, "Bader_charges_and_volumes_in_HSE06": "Li +0.90 e and 3.2 Å³; Ga +2.05 e and 8.8 Å³; the perfect host's O -1.68 e and 18.2 Å³; the perfect host's Si +3.35 e and 2.7 Å³", "elastic_dipole_eV": {"HSE06": [3.0, 3.3, 1.3, -2.1, -1.1, -2.3], "DD-r²SCAN": [3.5, 3.3, 1.7, -1.8, -1.4, -2.3], "HSEsol": [2.8, 3.0, 1.2, -2.0, -1.5, -2.3]}, "relaxation_volume_Å3": {"HSE06": 13.3, "DD-r²SCAN": 12.9, "HSEsol": 12.4}, "relaxation_volume_with_the_Fermi_level_at_the_conduction_band_Å3": {"HSE06": 30.1, "DD-r²SCAN": 33.6, "HSEsol": 29.1}, "slopes_of_the_formation_energy": {"meV_per_%_of_biaxial_strain": {"(0 0 1)": {"HSE06": -62, "DD-r²SCAN": -65, "HSEsol": -56}}, "meV_per_%_of_strain_under_uniaxial_stress": {"[1 0 0]": {"HSE06": -36, "DD-r²SCAN": -36, "HSEsol": -32}, "[1 1 0]": {"HSE06": -9, "DD-r²SCAN": -5, "HSEsol": -5}, "[0 1 0]": {"HSE06": -44, "DD-r²SCAN": -42, "HSEsol": -38}}}}, {"charge": 0, "net_spin_μB": 0, "structure_in_HSE06": {"point_group_within_0.1_Å": "2", "in_words": "One Ga has 4 O at 1.77 to 1.85 Å, and lies 0.21 Å from a site of Si, which in the perfect crystal has 4 neighbours at a mean 1.61 Å. One Li lies between the sites, with 4 O at 1.89 to 2.02 Å, 1 Si at 2.63 Å and 1 Ga at 2.65 Å. The host's other largest moves are O by 0.33 Å and O by 0.32 Å.", "nearest_atoms_Å": ["Li 1.33 0.04 0.03", "Ga -1.32 0.03 0.03", "O -2.33 -1.25 -0.67", "O -2.31 1.32 0.74", "O -0.02 -0.66 1.16", "O -0.02 0.73 -1.10", "O 2.91 1.07 0.74", "O 2.91 -0.99 -0.67", "Si 3.96 0.04 0.03"]}, "Bader_charges_and_volumes_in_HSE06": "Ga +2.06 e and 8.6 Å³; Li +0.90 e and 3.2 Å³", "elastic_dipole_eV": {"HSE06": [1.9, 6.2, 1.2, 0.5, 0.0, 0.1], "DD-r²SCAN": [2.0, 6.7, 1.6, 0.2, 0.0, 0.0], "r²SCAN": [2.2, 6.5, 1.9, 0.0, 0.0, 0.0], "HSEsol": [1.8, 6.0, 1.2, 0.1, 0.0, 0.0]}, "relaxation_volume_Å3": {"HSE06": 16.2, "DD-r²SCAN": 15.9, "r²SCAN": 15.5, "HSEsol": 16.0}, "slopes_of_the_formation_energy": {"meV_per_%_of_biaxial_strain": {"(0 0 1)": {"HSE06": -79, "DD-r²SCAN": -85, "r²SCAN": -83, "HSEsol": -76}}, "meV_per_%_of_strain_under_uniaxial_stress": {"[1 0 0]": {"HSE06": -14, "DD-r²SCAN": -9, "r²SCAN": -9, "HSEsol": -10}, "[1 1 0]": {"HSE06": -50, "DD-r²SCAN": -50, "r²SCAN": -47, "HSEsol": -46}, "[0 1 0]": {"HSE06": -49, "DD-r²SCAN": -50, "r²SCAN": -47, "HSEsol": -46}}}}], "levels": [{"transition": "(+1/0)", "above_the_valence_band_eV": {"HSE06": 0.36, "DD-r²SCAN": 2.1, "HSEsol": 0.31}, "growth_of_its_distance_from_the_valence_band_meV_per_GPa": {"HSE06": 18, "DD-r²SCAN": 19, "HSEsol": 23}, "growth_of_its_distance_from_the_conduction_band_meV_per_GPa": {"HSE06": 87, "DD-r²SCAN": 110, "HSEsol": 81}}], "agreement_of_the_methods": "Each of the defect's volumes and slopes has 3 to 4 methods. Of the 13 that aren't close to zero, they agree on every sign, and their range is a median 13% of the largest size. They agree on the order of the charges' volumes.", "series_in_HSE06": {"hydrostatic_pressure": {"volume_change_%": [-1.5, 0.0, 1.5], "pressure_GPa": [0.52, 0.0, -0.45], "band_gap_eV": [7.754, 7.702, 7.649], "charge_+1": {"change_in_formation_energy_meV": [40, 0, -34], "the_same_at_the_conduction_band_meV": [92, 0, -87], "mean_distance_from_Li_to_its_4_nearest_O_Å": [1.962, 1.966, 1.97], "mean_distance_from_Ga_to_its_4_nearest_O_Å": [1.825, 1.826, 1.827]}, "charge_0": {"change_in_formation_energy_meV": [50, 0, -46], "mean_distance_from_Ga_to_its_4_nearest_O_Å": [1.813, 1.813, 1.814], "mean_distance_from_Li_to_its_4_nearest_O_Å": [1.95, 1.954, 1.958]}, "(+1/0)_above_the_valence_band_eV": [0.369, 0.359, 0.348]}, "biaxial_strain_on_(0 0 1)": {"strain_%": [-2.0, -1.0, 0.0, 1.0, 2.0], "stress_GPa": [-1.82, -0.88, 0.0, 0.78, 1.53], "volume_change_per_unit_strain": 1.85, "band_gap_eV": [7.834, 7.768, 7.702, 7.633, 7.55], "rise_of_the_valence_top_beyond_its_mean_slope_meV": [-1, -1, 0, 4, 21], "charge_+1": {"change_in_formation_energy_meV": [116, 59, 0, -58, -106], "the_same_at_the_conduction_band_meV": [248, 125, 0, -127, -258], "mean_distance_from_Li_to_its_4_nearest_O_Å": [1.954, 1.96, 1.966, 1.972, 1.976], "mean_distance_from_Ga_to_its_4_nearest_O_Å": [1.823, 1.824, 1.826, 1.827, 1.828]}, "charge_0": {"change_in_formation_energy_meV": [161, 79, 0, -77, -149], "mean_distance_from_Ga_to_its_4_nearest_O_Å": [1.811, 1.812, 1.813, 1.815, 1.816], "mean_distance_from_Li_to_its_4_nearest_O_Å": [1.943, 1.949, 1.954, 1.959, 1.964]}, "(+1/0)_above_the_valence_band_eV": [0.404, 0.38, 0.359, 0.341, 0.316]}, "uniaxial_stress_along_[1 0 0]_unless_another_is_named": {"strain_%": [-1.0, 0.0, 1.0], "stress_GPa": [-0.8, 0.0, 0.8], "volume_change_per_unit_strain": 0.89, "band_gap_eV": [7.733, 7.702, 7.657], "rise_of_the_valence_top_beyond_its_mean_slope_meV": [0, 0, 13], "charge_+1": {"direction": ["[1 1 0]", null, "[0 1 0]"], "change_in_formation_energy_meV": [8, 0, -32], "the_same_at_the_conduction_band_meV": [39, 0, -77], "mean_distance_from_Li_to_its_4_nearest_O_Å": [1.962, 1.966, 1.969], "mean_distance_from_Ga_to_its_4_nearest_O_Å": [1.826, 1.826, 1.827]}, "charge_0": {"direction": ["[1 0 0]", null, "[1 1 0]"], "change_in_formation_energy_meV": [13, 0, -50], "mean_distance_from_Ga_to_its_4_nearest_O_Å": [1.814, 1.813, 1.815], "mean_distance_from_Li_to_its_4_nearest_O_Å": [1.951, 1.954, 1.957]}, "(+1/0)_above_the_valence_band_eV": [0.364, 0.359, 0.341]}}, "run_times": ["HSE06 relaxation and search for lower states of the perfect supercell, in the DFT code (144 atoms): 24 s on one H200.", "HSE06 relaxation and search for lower states, in the DFT code, 2 runs (145 atoms): 25 to 31 s each on one H100.", "HSE06 relaxations and searches for lower states under strain of the perfect supercell, in the DFT code, 2 runs (144 atoms): 36 to 37 s each on one H100.", "HSE06 relaxations and searches for lower states under strain of the perfect supercell, in the DFT code, 3 runs (144 atoms): 38 to 68 s each on one H200.", "HSE06 relaxations and searches for lower states under strain, in the DFT code, 2 runs (145 atoms): 134 to 190 s each on one H100.", "DD-r²SCAN relaxation and search for lower states of the perfect supercell, in the DFT code (144 atoms): 47 s on one H200.", "DD-r²SCAN relaxation and search for lower states, in the DFT code, 2 runs (145 atoms): 46 s each on one H100.", "r²SCAN relaxation and search for lower states of the perfect supercell, in the DFT code (144 atoms): 97 s on 8 vCPUs (AMD EPYC).", "r²SCAN relaxation and search for lower states, in the DFT code, 2 runs (145 atoms): 138 to 419 s each on 8 vCPUs (AMD EPYC 9755).", "HSEsol relaxation and search for lower states of the perfect supercell, in the DFT code (144 atoms): 46 s on one H200.", "HSEsol relaxation and search for lower states, in the DFT code, 2 runs (145 atoms): 34 to 54 s each on one H100."]}